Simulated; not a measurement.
{"formula": "LiIn(CN2)2", "space_group": "Pbcn", "property": "lattice thermal conductivity", "of": {"temperature_K": 600}, "method": {"name": "the phonons' Boltzmann equation with three-phonon, four-phonon and isotope scattering, and wave-like tunnelling between branches, on forces from r²SCAN", "program": "The DFT code, phono3py 4.13 and FourPhonon 1.3, with our own scripts for the force constants", "known_error": "In our tests near 300 K, some in PBEsol, crystals that were too anharmonic for this method or had imaginary modes came out at 0.3 to 4 times the measured value."}, "notes": ["The crystal is taken as perfectly ordered, and any mixing of its elements on one kind of site, as in a solid solution, would usually lower the conductivity, and greatly if their masses differ widely.", "An element's sites are numbered in the order in which the structure lists them.", "Wavevectors q are in the reciprocal axes of the conventional cell.", "The remaining notes are on the crystal's structure and ground state.", "The gap in r²SCAN is typically 20 to 30% too narrow, by our tests."], "caution": "Some of these results are doubtful; see the notes after them.", "values": {"conductivity_W_per_m_K": null}, "structure": {"cell": {"a": 9.567, "b": 6.756, "c": 5.866}, "sites": [["Li", "4c", 0, 0.1135, 0.25], ["In", "4c", 0, 0.6326, 0.25], ["C", "8d", 0.2505, 0.122, 0.5833], ["N", "8d", 0.1241, 0.1286, 0.5905], ["N", "8d", 0.1204, 0.3879, 0.075]], "relaxed_in": "r²SCAN", "starting_structure": "a calculated one from the Materials Project"}, "ground_state": {"method": "r²SCAN", "program": "dft", "energy_above_hull_meV_per_atom": 0, "magnetic_order": "none"}, "notes_on_the_results": {"notes": ["The conductivity isn't settled, since at 600 K the calculated widths of its phonons are on average 37.3% of their frequencies, counting none as over 100%, and we trust this perturbation theory only up to 8%. Without four-phonon scattering, whose calculated rates are unsure once they are so high, the mean width would be 12.6%. The fitted force constants give no imaginary phonon.", "The solution itself came to 1.25 W/(m K), as a mean over directions. That and the figures below may be far off, and count as no values. In our tests, crystals that were too anharmonic mostly came out at 0.4 to 0.9 times their measured conductivities, but CuI at 4 times. The force constants were fitted to the forces in 46 randomly displaced supercells, with Born charges found by perturbation theory with r²SCAN.", "By direction, the solution came to 2.36 W/(m K) along a, 0.67 along b and 0.73 along c.", "The heat capacity is 2.91 MJ/(m³ K). In displacements as large as classical thermal motion's, the cubic forces are 22% of the harmonic ones. The strongest bonds set that figure, which says little of a loosely held atom. Over all the modes, most of which carry little heat, the phonons' widths are on average 37.3% of their frequencies, and would be 12.6% without four-phonon scattering. Four-phonon collisions make 50% of the scattering of those that carry the heat.", "Half of the heat is carried by phonons below 61 cm⁻¹, and nine tenths below 346, in a spectrum that reaches 2250 and whose widest gap runs from 1341 to 2031. Half is carried by free paths of over 2.0 nm, in modes that hold 0.85% of the heat capacity. Half is carried by phonons that are faster than 2.5 km/s, and half by those that live longer than 0.53 ps. These medians follow whichever modes still carry the heat, so more scattering can raise them. Those figures are of the mean over directions. In the worst one, half of the heat is carried by modes that hold 0.46% of the heat capacity, and the carriers' velocities have a median component that way of 1.9 km/s, and their lifetimes a median of 0.64 ps. In the best, those are 0.27%, 2.6 km/s and 0.52 ps.", "By frequency, in steps of 100 cm⁻¹ from zero, the shares of the heat are 75, 6, 4, 7, 1, 0 and 0%, with 5% above 700. By branch, counted from the lowest at each wavevector, the first 6 carry 21, 20, 9, 6, 19 and 3%, and the other 90 together 23%.", "These are the 8 modes with the largest shares of the heat on this mesh of 175 wavevectors, each with its number of equivalent wavevectors, its frequency, speed and lifetime, and their joint share: branch 5 at q = (1/5, 0, 0), ×2, 62 cm⁻¹, 8.2 km/s, 1.1 ps, 4.6%; branch 5 at q = (1/5, 1/5, 0), ×4, 67 cm⁻¹, 6.8 km/s, 0.53 ps, 3.7%; branch 5 at q = (1/5, 0, 1/7), ×4, 64 cm⁻¹, 7.1 km/s, 0.52 ps, 3.4%; branch 2 at q = (1/5, 1/5, 1/7), ×8, 51 cm⁻¹, 3.3 km/s, 1.1 ps, 3.1%; branch 5 at q = (1/5, 1/5, 1/7), ×8, 73 cm⁻¹, 5.0 km/s, 0.41 ps, 2.6%; branch 1 at q = (0, 0, 1/7), ×2, 16 cm⁻¹, 2.0 km/s, 8.2 ps, 2.5%; branch 1 at q = (1/5, 0, 0), ×2, 11 cm⁻¹, 1.6 km/s, 15 ps, 2.4%; branch 2 at q = (1/5, 0, 1/7), ×4, 40 cm⁻¹, 4.0 km/s, 1.1 ps, 2.3%. The modes nearest Γ also stand for the longer waves that the mesh misses, so their shares, and those of the lowest frequencies, depend on the mesh. The four-phonon rates are sampled at random, so the lifetime and share of a mode that is scattered mostly that way can be far off.", "It would be 50% higher without four-phonon scattering, the same with one isotope of each element, and the same by relaxation times. Tunnelling between modes gives 77% of it, or 0.96 W/(m K), which is left out of the shares of the heat above. Our own correction for the longest sound waves, which phono3py's mesh samples poorly, gives 3% of the conductivity. In grains of 100 nm, whose walls scatter every phonon, it is 1.24 W/(m K), or 99% as much. That includes 0.96 W/(m K) of tunnelling, which was calculated again with the walls' scattering added to the modes' widths. Of the heat in those grains, tunnelling aside, half is carried below 61 cm⁻¹ and nine tenths below 349, and the lowest three branches carry 48%. With tunnelling, the conductivity within such a grain is 2.34 W/(m K) along a, 0.66 along b and 0.72 along c. Tunnelling isn't calculated again for the mean values without four-phonon scattering and with one isotope of each element, but is held at 0.96 W/(m K).", "By the fitted force constants, the lowest optical mode at Γ is 46 cm⁻¹, moving the atoms mostly along c, with 67% of its kinetic energy on In and 30% on N (16% on N2 and 14% on N1); and the lowest mode of the waves that double the cell, at q = (1/2, 0, 0), is 29 cm⁻¹, moving the atoms mostly along b, with 61% of its kinetic energy on In and 29% on N (15% on N1 and 14% on N2). Under 40 cm⁻¹ the fit can be off by tens of cm⁻¹, and can hide a weak instability. A mode can be low because its atoms are heavy, so these shares needn't show which atom is held most loosely.", "At 600 K its phonons are strongly damped. Heat then also shifts their frequencies, which is left out, and can change the value by a third or more. This cell is nearly made up of copies of a smaller one, whose branches it folds together, so tunnelling's share isn't settled. In our test, on structures that a learned potential relaxed and with its forces, practically pure MgO, Si and AlN in cells of 16 to 64 atoms got 11 to 25% less conductivity than in their own cells, and up to 22% of it counted as tunnelling, against under 1%. The widths and the four-phonon share may be too high, and the conductivity too low, since the crystal has stiff bonds, with phonons up to 2250 cm⁻¹, and where such bonds swing, as in a molecular ion, this method can overstate four-phonon scattering.", "A separate calculation of its harmonic spectrum, by frozen waves, found no imaginary mode at its own wavevectors."]}, "run_times": {"this_property": ["Drawing of randomly displaced supercells: 3 s on 4 vCPUs (AMD EPYC).", "r²SCAN single point, 50 runs: from 6 s (96 atoms, 4 k-points) to 33 s (160 atoms, 6 k-points) on 16 vCPUs (AMD EPYC), summing to 12 min.", "r²SCAN DFPT permittivity and Born charges with their ground state (32 atoms, 24 k-points, further k-points of its own for the field's response): 23 s on 16 vCPUs (AMD EPYC).", "phono3py and FourPhonon, phonon Boltzmann transport with three-phonon scattering and randomly sampled four-phonon processes, after a fit of force constants to given forces (32 atoms, 175 three-phonon q-points): 5.5 min on 16 vCPUs (Intel Xeon).", "Together these used 4.8 vCPU-hours."]}}